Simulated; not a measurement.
{"formula": "FeO(OH)", "space_group": "Pnma", "property": "lattice thermal conductivity", "of": {"temperature_K": 600}, "method": {"name": "the phonons' Boltzmann equation with three-phonon, four-phonon and isotope scattering but none by spins, and wave-like tunnelling between branches, on forces from r²SCAN+U", "program": "The DFT code, and phono3py 4.13, with our own scripts for the force constants, the four-phonon rates and the isotopes' scattering", "known_error": "In our test of r²SCAN near 300 K on 44 crystals that are bonded in three dimensions, it lay typically 13% above single crystals' measured values and 50% above polycrystals', and one in ten was off by a factor of 2. None of those was a metal or a magnet, or held hydrogen. Our first tests had four-phonon rates from the quartic constants alone. With this record's method, on r²SCAN's or r²SCAN+rVV10's forces from the DFT code, 68 crystals' conductivities near 300 K lay a median of 12% above their measured values, and missed them by a factor of 1.3 on average. Most of those have no molecular ion."}, "notes": ["The conductivity is a mean over directions, for the perfect lattice as it is at 0 K, whether or not that survives to this temperature.", "The force constants were fitted to the forces in 86 randomly displaced supercells, with Born charges found by perturbation theory with PBEsol+U, on the crystal as relaxed in that, with a U of 3.5 eV on Fe.", "The forces are those of the antiferromagnetic state that was calculated, at 0 K. Heat that the spins carry is left out, and so is their scattering of phonons. That scattering would lower the lattice's part, above all where the spins are disordered. In our test at 300 K, MnF₂, MnO and MnTe, and NiO and Fe₂O₃ with a U, came out at 0.7 to 1.4 times their measured conductivities, but Cr₂O₃ at 3.4 times.", "The strongest bonds set the cubic forces' share, which says little of a loosely held atom.", "The carriers' medians are weighted by the heat that each mode carries, and that of the free path needn't be the product of the other two. These medians follow whichever modes still carry the heat, so more scattering can raise them.", "Branches are counted from the lowest at each wavevector.", "The phonons' mesh has 585 wavevectors, and a listed mode's share of the heat is that of all its equivalent wavevectors together. The modes nearest Γ also stand for the longer waves that the mesh misses, so their shares, and those of the lowest frequencies, depend on the mesh.", "Tunnelling between branches is in the conductivity, and is left out of the shares of the heat and of the medians.", "Hydrogen's zero-point motion is large, and its effect on the force constants is left out. In our test, r²SCAN gave LiH 1.5 times its measured conductivity, and NaH 3 times a pressed pellet's.", "An element's sites are numbered in the order in which the structure lists them.", "The heat capacity and the diffusivity too are the vibrations' alone.", "Wavevectors q are in the reciprocal axes of the conventional cell.", "The remaining notes are on the crystal's structure and ground state.", "In our tests on oxides, the gap in r²SCAN with a U missed measured ones by 0.5 eV on average, and was about as often too wide as too narrow.", "r²SCAN+U can choose the wrong magnetic order, or give one to a crystal that really has none."], "values": {"conductivity_W_per_m_K": 6.3, "conductivity_by_axis_W_per_m_K": {"a": 4.6, "b": 9.2, "c": 5.0}, "isotopically_pure_conductivity_W_per_m_K": 6.3, "conductivity_in_100_nm_grains_W_per_m_K": 4.8, "conductivity_by_axis_within_one_100_nm_grain_W_per_m_K": {"a": 3.5, "b": 7.5, "c": 3.4}, "frequency_below_which_heat_is_carried_in_100_nm_grains_cm-1": {"50%": 118, "90%": 278}, "percent_of_heat_by_the_lowest_three_branches_in_100_nm_grains": 53, "lattice_thermal_diffusivity_mm2_per_s": 1.6, "isochoric_heat_capacity_MJ_per_m3_K": 3.87, "heat_carriers": {"median_free_path_nm": 16, "median_speed_km_per_s": 3.7, "median_lifetime_ps": 3.9, "percent_of_heat_capacity_that_carries_half_the_heat": 0.86}, "frequency_below_which_heat_is_carried_cm-1": {"50%": 92, "90%": 251}, "percent_of_heat_by_frequency_cm-1": {"0 to 50": 22, "50 to 100": 32, "100 to 150": 18, "150 to 200": 11, "200 to 250": 7, "250 to 300": 3, "300 to 350": 2, "350 to 400": 1, "over 400": 4}, "percent_of_heat_by_branch": {"1": 26, "2": 18, "3": 19, "4": 5, "5": 8, "6": 3, "7 to 48": 21}, "modes_that_carry_the_most_heat": [{"branch": 1, "at": "q = (0, 0, 1/9)", "equivalent_wavevectors": 2, "frequency_cm-1": 30, "speed_km_per_s": 3.6, "lifetime_ps": 82, "percent_of_heat": 3.7}, {"branch": 3, "at": "q = (0, 1/13, 0)", "equivalent_wavevectors": 2, "frequency_cm-1": 67, "speed_km_per_s": 7.7, "lifetime_ps": 14, "percent_of_heat": 3.0}, {"branch": 1, "at": "q = (0, 1/13, 0)", "equivalent_wavevectors": 2, "frequency_cm-1": 30, "speed_km_per_s": 3.7, "lifetime_ps": 58, "percent_of_heat": 2.9}, {"branch": 3, "at": "q = (0, 0, 1/9)", "equivalent_wavevectors": 2, "frequency_cm-1": 50, "speed_km_per_s": 6.1, "lifetime_ps": 22, "percent_of_heat": 2.8}, {"branch": 3, "at": "q = (0, 1/13, 1/9)", "equivalent_wavevectors": 4, "frequency_cm-1": 80, "speed_km_per_s": 7.0, "lifetime_ps": 9.6, "percent_of_heat": 2.8}, {"branch": 1, "at": "q = (1/5, 0, 1/9)", "equivalent_wavevectors": 4, "frequency_cm-1": 40, "speed_km_per_s": 3.7, "lifetime_ps": 33, "percent_of_heat": 2.6}, {"branch": 1, "at": "q = (1/5, 1/13, 1/9)", "equivalent_wavevectors": 8, "frequency_cm-1": 51, "speed_km_per_s": 3.6, "lifetime_ps": 16, "percent_of_heat": 2.1}, {"branch": 2, "at": "q = (1/5, 0, 0)", "equivalent_wavevectors": 2, "frequency_cm-1": 28, "speed_km_per_s": 4.2, "lifetime_ps": 45, "percent_of_heat": 2.0}], "heat_capacity_weighted_anharmonic_linewidth_percent_of_frequency": 3.8, "cubic_forces_at_classical_thermal_displacements_percent_of_harmonic": 26, "four_phonon_percent_of_heat_carrying_phonons_scattering": 8, "tunnelling_percent_of_conductivity": 8}, "structure": {"cell": {"a": 9.986, "b": 3.027, "c": 4.615}, "sites": [["Fe", "4c", 0.1464, 0.25, 0.0522], ["O", "4c", 0.3013, 0.25, 0.8001], ["O", "4c", 0.4458, 0.25, 0.3038], ["H", "4c", 0.414, 0.25, 0.1021]], "relaxed_in": "r²SCAN+U (U = 2.5 eV on Fe)", "starting_structure": "a measured one from the Crystallography Open Database"}, "ground_state": {"method": "r²SCAN+U", "program": "dft", "energy_above_hull_meV_per_atom": 0, "magnetic_order": "antiferromagnetic"}, "notes_on_the_results": {"notes": ["The isotopes' scattering is by Tamura's formula, with each atom's density of modes from our own sum over 20,833 wavevectors, in place of phono3py's widths.", "The four-phonon rates are our own sum of the golden rule. Beside the quartic constants, their amplitude has the cubic ones in second order, which cancel much of the quartic term where stiff bonds swing.", "Resonances, which the three-phonon rates already count, are subtracted from the four-phonon ones, and a rate that then falls below zero is set to zero.", "The conductivity would be 11% higher without four-phonon scattering, and 1% lower in the relaxation-time approximation.", "Our own correction for the longest sound waves, which phono3py's mesh samples poorly, gives 13% of the conductivity.", "The grains' walls are taken to scatter every phonon. The conductivity in grains includes 0.51 W/(m K) of tunnelling, which was calculated again with the walls' scattering added to the modes' widths. The values by axis within one grain include tunnelling.", "Tunnelling isn't calculated again for the mean values without four-phonon scattering and with one isotope of each element, but is held at 0.51 W/(m K).", "By the fitted force constants, the lowest optical mode at Γ is 94 cm⁻¹, moving the atoms mostly along c, with 70% of its kinetic energy on Fe and 29% on O (23% on O1); and the lowest mode of the waves that double the cell, at q = (1/2, 0, 0), is 64 cm⁻¹, moving the atoms mostly along c, with 66% of its kinetic energy on Fe and 33% on O (20% on O1 and 13% on O2). A mode can be low because its atoms are heavy, so these shares needn't show which atom is held most loosely.", "A separate calculation of its harmonic spectrum, by frozen waves, found no imaginary mode at its own wavevectors."]}, "run_times": {"this_property": ["Drawing of randomly displaced supercells: 2 s on 4 vCPUs (AMD EPYC).", "r²SCAN+U single point, 90 runs (spin-polarised): from 9 s (48 atoms, 8 k-points) to 27 s (48 atoms, 24 k-points) on 16 vCPUs (AMD EPYC), summing to 24 min.", "PBEsol+U single point, 2 runs (16 atoms, spin-polarised): 10 s (64 k-points) and 24 s (288 k-points) on 4 vCPUs (AMD EPYC).", "PBEsol+U relaxation (16 atoms, 64 k-points, spin-polarised, 8 steps): 22 s on 4 vCPUs (AMD EPYC).", "PBEsol+U single point with band energies (16 atoms, 288 k-points, bands at 98 k-points, spin-polarised): 17 s on 16 vCPUs (AMD EPYC).", "PBEsol+U single point with band energies (16 atoms, 288 k-points, bands at 4 k-points, spin-polarised): 25 s on 4 vCPUs (AMD EPYC).", "PBEsol+U DFPT permittivity and Born charges with their ground state (16 atoms, 112 k-points, further k-points of its own for the field's response, spin-polarised): 27 s on 16 vCPUs (AMD EPYC).", "phono3py and our own script, phonon Boltzmann transport with three-phonon scattering and randomly sampled four-phonon processes, after a fit of force constants to given forces (16 atoms, 585 three-phonon q-points): 36 min on 16 vCPUs (AMD EPYC).", "Together these used 16 vCPU-hours."]}}